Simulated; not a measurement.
{"material": "Rh(001) on TiAl-ended Ti₃AlC(111) (antiperovskite structure)", "family": "metal films on ceramics with which they would react", "design": {"metal": "Rh(001)", "substrate": "Ti3AlC(111):TiAl"}, "interface": "Rh(001) on TiAl-ended Ti₃AlC(111) (antiperovskite structure)", "metal_structure": "fcc", "model": "A clean film on a clean face, at 0 K. It is strained to a common cell with at least six of its atoms to a layer, and never to a smaller one or a multiple of that, even where the two lattices match, so it usually meets the face at many different sites. The work of adhesion is the work to part them, or twice the metal's surface energy if that is less. The contact angle follows from it by the Young–Dupré equation.", "method": "r²SCAN+rVV10 with PAW at 450 eV, in the DFT code. The learned potential PET-MAD searched for the face's reconstruction and the film's placing, and DFT relaxed the lowest that it found, with the ceramic's lower half held and the film's outer layers rigid. There is no dipole correction. Each material's crystal and surface energy, and an insulator's band edges, were calculated once beforehand, and aren't among this design's timed runs.", "check_against_measurements": {"summary": "This method failed its check. On 45 pairs that would react, changes in the work of adhesion were 1.3 J/m² from those of liquid drops, mostly read at second hand, where 0.45 was allowed and predicting none gives 0.94. Under half of the large changes had the right sign. The drops' works were divided by 0.78, for temperature. A real drop lies on the products of its reaction, while this film lies on the unreacted crystal. The angle was not scored, and the height and any barrier are unchecked.", "properties": {}}, "warnings": ["This face's ending names its highest atoms, or an ionic crystal's highest cation, which needn't make up its whole outer plane."], "work_of_adhesion_J_per_m2": 6.15, "work_to_part_J_per_m2": 6.2, "work_to_part_before_sides_relax_J_per_m2": 6.53, "work_to_part_by_PET_MAD_J_per_m2": 5.37, "given_back_as_sides_relax_J_per_m2": {"film": 0.16, "ceramic": 0.17}, "contact_angle_degrees": 0, "metal_surface_energy_J_per_m2": 3.08, "ceramic_surface_energy_mean_of_both_faces_J_per_m2": 2.89, "first_layer_above_highest_ceramic_atom_angstrom": 1.84, "first_layer_to_nearest_ceramic_atom": {"Rh–Ti": {"least_angstrom": 2.27, "mean_angstrom": 2.45, "film_atoms": 17, "film_atoms_near_the_least": 15, "near_means_within_angstrom": 0.35}, "Rh–Al": {"least_angstrom": 2.39, "mean_angstrom": 2.95, "film_atoms": 17, "film_atoms_near_the_least": 7, "near_means_within_angstrom": 0.35}, "Rh–C": {"least_angstrom": 3.35, "mean_angstrom": 3.91, "film_atoms": 17, "film_atoms_near_the_least": 7, "near_means_within_angstrom": 0.35}}, "in_the_top_angstrom_of_a_cell_of_the_bare_face": "1 Al and 3 Ti", "area_angstrom2": 119.9, "film_principal_strains": [0.0223, -0.0384], "angle_as_laid_between_film_shortest_in_plane_bond_and_face_shortest_repeat_degrees": 6.6, "k_mesh": [4, 2, 1], "crystals": ["Ti₃AlC is indexed in Pm-3m, with a = 4.160 Å, as DFT relaxed it. It started from the Materials Project's entry mp-3271, which PET-MAD relaxed first."], "structure_relaxed_by_PET_MAD": {"cell_angstrom": [[5.884, 0.0, 0.0], [0.0, 20.382, 0.0], [0.0, 0.0, 27.053]], "elements": ["Ti", "Ti", "Ti", "Ti", "Ti", "Ti", "Ti", "Ti", "Ti", "Ti", "Ti", "Ti", "Al", "Al", "Al", "Al", "C", "C", "C", "C", "Ti", "Ti", "Ti", "Ti", "Ti", "Ti", "Ti", "Ti", "Ti", "Ti", "Ti", "Ti", "Al", "Al", "Al", "Al", "C", "C", "C", "C", "Ti", "Ti", "Ti", "Ti", "Ti", "Ti", "Ti", "Ti", "Ti", "Ti", "Ti", "Ti", "Al", "Al", "Al", "Al", "C", "C", "C", "C", "Ti", "Ti", "Ti", "Ti", "Ti", "Ti", "Ti", "Ti", "Ti", "Ti", "Ti", "Ti", "Al", "Al", "Al", "Al", "C", "C", "C", "C", "Rh", "Rh", "Rh", "Rh", "Rh", "Rh", "Rh", "Rh", "Rh", "Rh", "Rh", "Rh", "Rh", "Rh", "Rh", "Rh", "Rh", "Rh", "Rh", "Rh", "Rh", "Rh", "Rh", "Rh", "Rh", "Rh", "Rh", "Rh", "Rh", "Rh", "Rh", "Rh", "Rh", "Rh", "Rh", "Rh", "Rh", "Rh", "Rh", "Rh", "Rh", "Rh", "Rh", "Rh", "Rh", "Rh", "Rh", "Rh", "Rh", "Rh", "Rh", "Rh", "Rh", "Rh", "Rh", "Rh", "Rh", "Rh", "Rh", "Rh", "Rh", "Rh", "Rh", "Rh", "Rh", "Rh", "Rh", "Rh"], "positions_angstrom": [[1.601, 16.069, 13.79], [4.664, 0.988, 13.602], [1.179, 5.912, 13.844], [4.16, 10.88, 13.91], [6.174, 18.753, 13.714], [2.913, 3.433, 13.683], [5.602, 8.358, 13.899], [3.03, 13.5, 13.838], [4.57, 16.322, 13.904], [1.801, 0.862, 13.92], [4.215, 5.867, 13.684], [1.244, 11.188, 13.781], [3.242, 18.817, 13.874], [5.908, 3.362, 13.55], [2.65, 8.431, 13.663], [5.84, 13.732, 13.752], [6.024, 17.012, 12.578], [3.01, 1.724, 12.504], [5.725, 6.772, 12.538], [2.89, 11.863, 12.576], [4.508, 17.857, 11.35], [1.452, 2.498, 11.318], [4.314, 7.656, 11.328], [1.5, 12.773, 11.318], [3.01, -0.014, 11.352], [-0.068, 5.103, 11.284], [2.857, 10.181, 11.344], [0.031, 15.288, 11.372], [1.562, 17.792, 11.303], [4.38, 2.591, 11.247], [1.371, 7.63, 11.333], [4.449, 12.675, 11.38], [0.085, 0.0, 11.327], [2.852, 5.106, 11.312], [-0.066, 10.168, 11.395], [3.018, 15.275, 11.395], [2.991, 18.68, 10.141], [0.009, 3.398, 10.109], [2.886, 8.493, 10.13], [-0.006, 13.59, 10.15], [1.471, 19.532, 8.925], [4.413, 4.246, 8.925], [1.471, 9.342, 8.925], [4.413, 14.437, 8.925], [2.942, 16.985, 8.925], [-0.0, 1.698, 8.925], [2.942, 6.794, 8.925], [-0.0, 11.889, 8.925], [4.413, 19.532, 8.925], [1.471, 4.246, 8.925], [4.413, 9.342, 8.925], [1.471, 14.437, 8.925], [0.0, 16.985, 8.925], [2.942, 1.698, 8.925], [0.0, 6.794, 8.925], [2.942, 11.889, 8.925], [5.884, 0.0, 7.68], [2.942, 5.096, 7.68], [5.884, 10.191, 7.68], [2.942, 15.286, 7.68], [1.462, 16.14, 6.455], [4.404, 0.854, 6.455], [1.462, 5.949, 6.455], [4.404, 11.044, 6.455], [5.882, 18.676, 6.454], [2.941, 3.39, 6.454], [5.882, 8.485, 6.454], [2.941, 13.581, 6.454], [4.419, 16.14, 6.453], [1.477, 0.854, 6.453], [4.419, 5.95, 6.453], [1.477, 11.045, 6.453], [2.941, 18.683, 6.577], [5.883, 3.397, 6.577], [2.941, 8.492, 6.577], [5.883, 13.588, 6.577], [5.883, 16.986, 5.5], [2.941, 1.7, 5.5], [5.883, 6.795, 5.5], [2.941, 11.891, 5.5], [3.239, 2.744, 15.854], [0.485, 1.735, 15.632], [4.062, 0.294, 15.753], [2.347, 5.197, 15.764], [5.623, 4.216, 15.764], [3.63, 8.954, 15.805], [1.263, 7.65, 15.72], [4.652, 6.59, 15.845], [2.499, 11.269, 15.853], [0.147, 10.048, 15.764], [3.855, 14.834, 15.783], [1.452, 13.636, 15.725], [4.914, 12.426, 15.687], [2.708, 17.203, 15.733], [0.338, 15.975, 15.841], [1.634, 19.607, 15.786], [5.135, 18.322, 15.794], [4.909, 2.242, 17.813], [2.412, 1.028, 17.715], [-0.0, -0.161, 17.726], [3.92, 4.648, 17.785], [1.442, 3.452, 17.694], [5.319, 8.281, 17.753], [2.884, 7.064, 17.762], [0.48, 5.877, 17.713], [4.27, 10.657, 17.747], [1.831, 9.472, 17.748], [5.572, 14.244, 17.754], [3.186, 13.024, 17.746], [0.747, 11.877, 17.753], [4.497, 16.632, 17.768], [2.133, 15.405, 17.742], [3.45, 19.01, 17.765], [1.04, 17.794, 17.749], [3.175, 2.849, 19.659], [0.752, 1.65, 19.659], [4.213, 0.451, 19.659], [2.137, 5.247, 19.659], [5.598, 4.048, 19.659], [3.521, 8.843, 19.659], [1.098, 7.644, 19.659], [4.56, 6.446, 19.659], [2.483, 11.241, 19.659], [0.06, 10.042, 19.659], [3.867, 14.838, 19.659], [1.445, 13.639, 19.659], [4.906, 12.44, 19.659], [2.829, 17.236, 19.659], [0.406, 16.037, 19.659], [1.791, 19.634, 19.659], [5.252, 18.435, 19.659], [4.906, 2.249, 21.553], [2.483, 1.05, 21.553], [0.06, -0.148, 21.553], [3.867, 4.647, 21.553], [1.444, 3.448, 21.553], [5.252, 8.244, 21.553], [2.829, 7.045, 21.553], [0.406, 5.846, 21.553], [4.213, 10.642, 21.553], [1.791, 9.443, 21.553], [5.598, 14.239, 21.553], [3.175, 13.04, 21.553], [0.752, 11.841, 21.553], [4.559, 16.636, 21.553], [2.137, 15.438, 21.553], [3.521, 19.034, 21.553], [1.098, 17.835, 21.553]]}, "structure_relaxed_by_DFT": {"cell_angstrom": [[5.884, 0.0, 0.0], [0.0, 20.382, 0.0], [0.0, 0.0, 27.053]], "elements": ["Ti", "Ti", "Ti", "Ti", "Ti", "Ti", "Ti", "Ti", "Ti", "Ti", "Ti", "Ti", "Al", "Al", "Al", "Al", "C", "C", "C", "C", "Ti", "Ti", "Ti", "Ti", "Ti", "Ti", "Ti", "Ti", "Ti", "Ti", "Ti", "Ti", "Al", "Al", "Al", "Al", "C", "C", "C", "C", "Ti", "Ti", "Ti", "Ti", "Ti", "Ti", "Ti", "Ti", "Ti", "Ti", "Ti", "Ti", "Al", "Al", "Al", "Al", "C", "C", "C", "C", "Ti", "Ti", "Ti", "Ti", "Ti", "Ti", "Ti", "Ti", "Ti", "Ti", "Ti", "Ti", "Al", "Al", "Al", "Al", "C", "C", "C", "C", "Rh", "Rh", "Rh", "Rh", "Rh", "Rh", "Rh", "Rh", "Rh", "Rh", "Rh", "Rh", "Rh", "Rh", "Rh", "Rh", "Rh", "Rh", "Rh", "Rh", "Rh", "Rh", "Rh", "Rh", "Rh", "Rh", "Rh", "Rh", "Rh", "Rh", "Rh", "Rh", "Rh", "Rh", "Rh", "Rh", "Rh", "Rh", "Rh", "Rh", "Rh", "Rh", "Rh", "Rh", "Rh", "Rh", "Rh", "Rh", "Rh", "Rh", "Rh", "Rh", "Rh", "Rh", "Rh", "Rh", "Rh", "Rh", "Rh", "Rh", "Rh", "Rh", "Rh", "Rh", "Rh", "Rh", "Rh", "Rh"], "positions_angstrom": [[1.608, 16.064, 13.793], [4.658, 0.952, 13.613], [1.268, 5.88, 13.776], [4.154, 10.877, 13.929], [6.135, 18.766, 13.718], [2.961, 3.424, 13.687], [5.597, 8.337, 13.92], [3.0, 13.504, 13.852], [4.532, 16.299, 13.882], [1.722, 0.831, 13.848], [4.271, 5.824, 13.67], [1.23, 11.179, 13.774], [3.199, 18.8, 13.829], [5.932, 3.339, 13.526], [2.664, 8.417, 13.648], [5.837, 13.727, 13.711], [6.019, 17.001, 12.58], [3.016, 1.715, 12.503], [5.76, 6.782, 12.536], [2.895, 11.853, 12.58], [4.516, 17.854, 11.35], [1.475, 2.51, 11.314], [4.324, 7.645, 11.337], [1.495, 12.764, 11.325], [3.025, -0.008, 11.347], [-0.079, 5.11, 11.282], [2.865, 10.182, 11.35], [0.045, 15.301, 11.354], [1.578, 17.808, 11.348], [4.398, 2.583, 11.26], [1.369, 7.635, 11.323], [4.44, 12.682, 11.382], [0.098, 0.006, 11.322], [2.865, 5.102, 11.301], [-0.06, 10.172, 11.368], [3.018, 15.277, 11.376], [2.991, 18.68, 10.138], [0.019, 3.397, 10.108], [2.894, 8.491, 10.128], [-0.01, 13.59, 10.147], [1.471, 19.532, 8.925], [4.413, 4.246, 8.925], [1.471, 9.342, 8.925], [4.413, 14.437, 8.925], [2.942, 16.985, 8.925], [0.0, 1.698, 8.925], [2.942, 6.794, 8.925], [0.0, 11.889, 8.925], [4.413, 19.532, 8.925], [1.471, 4.246, 8.925], [4.413, 9.342, 8.925], [1.471, 14.437, 8.925], [0.0, 16.985, 8.925], [2.942, 1.698, 8.925], [0.0, 6.794, 8.925], [2.942, 11.889, 8.925], [5.884, 0.0, 7.68], [2.942, 5.096, 7.68], [5.884, 10.191, 7.68], [2.942, 15.286, 7.68], [1.462, 16.14, 6.455], [4.404, 0.854, 6.455], [1.462, 5.949, 6.455], [4.404, 11.044, 6.455], [5.882, 18.676, 6.454], [2.941, 3.39, 6.454], [5.882, 8.485, 6.454], [2.941, 13.581, 6.454], [4.419, 16.14, 6.453], [1.477, 0.854, 6.453], [4.419, 5.95, 6.453], [1.477, 11.045, 6.453], [2.941, 18.683, 6.577], [5.883, 3.397, 6.577], [2.941, 8.492, 6.577], [5.883, 13.588, 6.577], [5.883, 16.986, 5.5], [2.941, 1.7, 5.5], [5.883, 6.795, 5.5], [2.941, 11.891, 5.5], [3.192, 2.791, 15.859], [0.6, 1.725, 15.67], [4.088, 0.34, 15.746], [2.25, 5.226, 15.786], [5.577, 4.168, 15.734], [3.628, 8.95, 15.804], [1.233, 7.659, 15.715], [4.621, 6.565, 15.835], [2.496, 11.266, 15.855], [0.152, 10.056, 15.744], [3.853, 14.843, 15.771], [1.436, 13.639, 15.708], [4.914, 12.44, 15.642], [2.71, 17.215, 15.705], [0.327, 15.984, 15.84], [1.668, 19.614, 15.795], [5.134, 18.346, 15.788], [4.891, 2.24, 17.748], [2.41, 1.031, 17.7], [-0.006, -0.161, 17.713], [3.903, 4.65, 17.753], [1.424, 3.451, 17.685], [5.303, 8.283, 17.734], [2.869, 7.06, 17.738], [0.443, 5.868, 17.696], [4.262, 10.665, 17.726], [1.82, 9.468, 17.731], [5.559, 14.245, 17.728], [3.169, 13.031, 17.728], [0.739, 11.88, 17.736], [4.492, 16.638, 17.747], [2.123, 15.415, 17.725], [3.45, 19.014, 17.742], [1.035, 17.803, 17.719], [3.165, 2.854, 19.629], [0.742, 1.655, 19.629], [4.203, 0.456, 19.629], [2.126, 5.252, 19.629], [5.587, 4.053, 19.629], [3.511, 8.848, 19.629], [1.088, 7.65, 19.629], [4.549, 6.451, 19.629], [2.472, 11.246, 19.629], [0.05, 10.048, 19.629], [3.857, 14.843, 19.629], [1.434, 13.644, 19.629], [4.895, 12.445, 19.629], [2.818, 17.241, 19.629], [0.396, 16.042, 19.629], [1.78, 19.639, 19.629], [5.241, 18.44, 19.629], [4.895, 2.254, 21.523], [2.472, 1.056, 21.523], [0.05, -0.143, 21.523], [3.857, 4.652, 21.523], [1.434, 3.453, 21.523], [5.241, 8.249, 21.523], [2.818, 7.05, 21.523], [0.396, 5.851, 21.523], [4.203, 10.647, 21.523], [1.78, 9.448, 21.523], [5.587, 14.244, 21.523], [3.164, 13.045, 21.523], [0.742, 11.846, 21.523], [4.549, 16.642, 21.523], [2.126, 15.443, 21.523], [3.511, 19.039, 21.523], [1.088, 17.84, 21.523]]}, "work_of_adhesion_is_capped": "The calculated work to part is larger than the metal's own work of cohesion, so the work of adhesion is the latter. The work to part is the interface's, and a margin of under about 0.1 J/m² doesn't settle which would break first.", "notes_on_the_results": {"warnings": ["The ceramic itself would cleave for less than the work of adhesion, at 5.77 J/m².", "By PET-MAD's energies of known phases, these two would react, by 0.59 eV an atom. This is their contact before any new phase has grown."]}, "run_times": ["search of a film's placings with PET-MAD (148 atoms): 148 s on 16 vCPUs (AMD EPYC).", "r²SCAN+rVV10 relaxation of a slab, 5 runs (68 to 148 atoms): 45 to 644 s each on 16 vCPUs (AMD EPYC, Intel Xeon)."]}